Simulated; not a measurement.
{"material": "amorphous SiO₂/largely crystalline HfO₂ with an oxide layer of 50% Sc and 50% W", "family": "dipole layers between amorphous silica and largely crystalline hafnia", "design": {"dopant": "W", "codopant": "Sc", "share": 50}, "added_cations_1e14_per_cm2": {"Sc": 3.63, "W": 3.63}, "method": "Learned potentials made this structure. NEP89 quenched the two films, and PET-MAD relaxed them, and then, with every mass set to 25 u, melted the middle of the stack at 5000 K, held it at 3200 K for 4.5 ps, cooled it to 1400 K in 9 ps and then to 100 K, and relaxed it. r²SCAN at 500 eV (PAW, Γ point, dipole correction) then relaxed it for up to 12 steps, towards 0.12 eV/Å. Atoms tagged 0 stayed where the potentials put them, and those tagged 2 moved as one body. The undoped stacks' and crystalline oxides' values were calculated beforehand in the DFT code, with the same PAW files. A threshold shift is the vacuum step of a blank, which is the same stack with a layer of HfO₂, less this stack's.", "check_against_measurements": "This method missed its check: for six elements, differences between mean shifts were 0.32 V off, where 0.25 was allowed and predicting no change gives 0.44. That supports a large change's direction, and not its size. The other quantities are unchecked. Measured with Sc alone, in other stacks: −0.05 V for a whole film of its oxide, with fixed charge taken out (Adachi et al., ECS Transactions 11(4), 157, 2007). No measured shift was compared for W.", "limits": "There is no silicon channel, gate metal or fixed charge, and the layer was put at the interface by hand. The potentials have no explicit long-range electrostatics. PET-MAD's energies favour large dipoles more than r²SCAN's do, so it probably exaggerates differences between layers. The slab's free faces can set its gap. The melt's height is fixed by an assumed volume for each oxide, which the added thickness mostly repeats.", "note": "This is one small glass. Its step scatters from glass to glass by 0.6 to 1.2 V, depending on the layer, so only the mean of many is a prediction. A state's shares are as the DFT code divides it among the atoms, and another division would give other shares.", "zero_of_the_shifts": "The blank only adds HfO₂ to HfO₂, which should shift nothing, yet its vacuum step lies 0.26 ± 0.05 V from that of the stack with no layer, for an unknown cause. So the zero of these shifts is unsure by about that much, and those from the blank were mostly more negative than the measured ones. This layer's mean shift is negative from the blank and positive from the stack with no layer, so the calculation doesn't show which way it moves a threshold.", "threshold_shift_of_all_cells_V": {"mean": -0.121, "standard_error": 0.074, "cells": 128, "mean_from_the_stack_with_no_layer": 0.144}, "r2SCAN": {"vacuum_step_hafnia_less_silica_eV": -1.214, "slab_gap_eV": 3.067, "highest_filled_state_shares": {"O": 0.95, "Si": 0.0, "Hf": 0.05, "Sc": 0.0, "W": 0.0}, "lowest_empty_state_shares": {"O": 0.37, "Si": 0.01, "Hf": 0.02, "Sc": 0.04, "W": 0.56}, "threshold_shift_V": -0.681, "largest_force_left_eV_per_angstrom": 0.252, "dopants": {"Sc": {"effective_coordination_number": 4.85, "oxygen_bond_angstrom": 2.071, "share_of_its_oxygens_on_Si": 0.32, "share_of_its_oxygens_on_Hf": 0.37}, "W": {"effective_coordination_number": 4.87, "oxygen_bond_angstrom": 1.868, "share_of_its_oxygens_on_Si": 0.17, "share_of_its_oxygens_on_Hf": 0.52}}, "Si_O_Si_bridges": 44, "oxygens_on_one_Si": 8, "O_O_bonds": 0}, "structure_from_the_learned_potentials": {"cell_angstrom": [10.5, 10.5, 30.0], "elements": "O O O O Si Si O Si Si Si Si O O Si O O O O Si O O O Si O O O Si Si O Si Si Si Si O O O O Si O O O Si O Si O O O O Si O O O O O O Si Si O Si O O O O O Si O O O O Si O O Hf O O O O O O O O O O O O O O Hf O Hf O Hf O O Hf O O O O O Hf Hf O Hf O O O O O Hf O Hf Hf Hf O Hf O Hf O Hf O O O O O O Hf Hf Hf O Hf O O O Hf Hf Hf O O O O Hf Hf O Sc O O O O Sc Sc O O O W O O O W W O O O O Sc W O O O O", "tags": "11100110101111110100100100100100010101110111101110000011010011101010010111211112112221122211221212112121222222211222121212121112221211212112111211111111111111111111111111", "positions_angstrom": [[1.364, 3.772, 11.215], [3.36, 1.454, 15.214], [2.035, 3.754, 15.189], [1.158, 9.436, 7.423], [10.282, 9.322, 8.23], [6.869, 6.113, 12.58], [4.409, 0.944, 12.608], [3.871, 9.848, 6.738], [0.401, 2.648, 11.901], [7.702, 5.45, 6.689], [3.836, 0.186, 9.633], [4.147, 6.849, 10.885], [1.058, 6.268, 11.119], [8.394, 7.892, 14.615], [3.971, 8.738, 12.709], [9.406, 3.027, 12.438], [6.388, 6.367, 6.49], [0.554, 10.096, 12.216], [8.786, 3.986, 9.082], [4.925, 8.612, 6.568], [10.232, 4.634, 9.406], [4.45, 1.598, 9.059], [5.206, 7.167, 7.251], [0.176, 1.569, 10.702], [5.641, 7.363, 8.816], [8.546, 9.056, 5.65], [4.103, 7.166, 12.459], [4.771, 2.083, 7.546], [7.656, 3.997, 5.955], [1.157, 4.946, 10.101], [1.164, 9.407, 5.812], [3.706, 4.853, 8.146], [9.131, 0.048, 6.053], [4.882, 4.923, 9.301], [3.899, 6.18, 7.21], [7.971, 3.584, 10.377], [9.299, 10.493, 7.682], [7.865, 3.323, 11.961], [6.384, 9.778, 12.959], [5.36, 6.413, 13.197], [9.624, 7.906, 7.769], [0.851, 0.098, 10.734], [0.446, 5.369, 13.666], [5.38, 2.158, 13.147], [4.915, 9.945, 10.583], [0.422, 7.996, 5.403], [2.418, 0.293, 10.421], [6.689, 6.272, 10.968], [5.393, 6.311, 9.994], [3.931, 3.467, 7.314], [6.352, 2.299, 7.414], [4.395, 0.877, 6.503], [0.125, 0.099, 5.346], [2.744, 9.601, 5.553], [4.446, 3.476, 13.119], [0.335, 9.41, 13.631], [9.46, 7.758, 6.133], [8.5, 1.169, 18.723], [7.792, 2.586, 6.76], [8.871, 6.288, 5.913], [7.393, 4.616, 12.817], [6.691, 2.248, 12.122], [7.954, 7.055, 13.283], [8.246, 1.367, 5.77], [4.991, 9.976, 12.226], [8.867, 2.793, 7.971], [1.223, 2.127, 13.21], [2.251, 5.004, 8.845], [7.91, 5.144, 8.295], [1.207, 6.454, 12.753], [3.472, 9.816, 8.325], [0.09, 9.533, 9.782], [1.745, 2.187, 19.296], [1.465, 8.246, 16.506], [1.46, 9.415, 24.651], [3.035, 2.307, 20.987], [3.568, 6.397, 15.694], [1.644, 1.228, 16.95], [5.844, 4.579, 19.575], [6.702, 5.917, 24.654], [3.538, 1.171, 18.799], [6.24, 0.52, 19.328], [1.774, 7.665, 22.834], [9.517, 9.42, 24.602], [9.514, 5.924, 24.609], [0.858, 7.614, 19.157], [2.947, 3.951, 18.981], [5.555, 0.667, 24.223], [4.304, 4.174, 22.641], [8.146, 5.921, 23.132], [5.662, 7.307, 20.079], [7.097, 6.198, 19.297], [4.304, 0.668, 22.636], [7.03, 4.169, 22.838], [10.16, 7.667, 17.326], [7.029, 0.669, 22.838], [0.464, 3.724, 18.823], [4.26, 5.927, 24.599], [9.371, 6.961, 15.572], [5.552, 4.511, 15.26], [5.558, 4.169, 24.226], [6.966, 2.678, 19.428], [7.028, 7.669, 22.841], [4.199, 4.105, 20.535], [1.778, 0.667, 22.834], [9.557, 0.669, 22.648], [9.516, 2.419, 24.603], [6.703, 9.419, 24.654], [1.775, 4.171, 22.829], [2.892, 9.417, 23.118], [4.261, 9.42, 24.591], [9.596, 0.741, 20.489], [3.818, 7.741, 20.001], [0.312, 0.667, 24.229], [9.556, 4.171, 22.649], [5.554, 7.668, 24.227], [0.373, 2.337, 20.885], [0.312, 4.168, 24.23], [10.444, 2.548, 15.753], [0.31, 7.666, 24.232], [9.365, 9.452, 17.577], [1.459, 5.914, 24.652], [3.39, 9.505, 20.927], [1.459, 2.421, 24.645], [6.475, 2.88, 17.418], [3.143, 5.921, 20.852], [9.725, 4.027, 20.498], [2.895, 5.919, 23.121], [8.145, 9.419, 23.13], [4.262, 2.42, 24.59], [9.843, 7.458, 20.526], [6.703, 2.418, 24.65], [8.937, 6.964, 18.78], [8.28, 4.212, 19.11], [8.147, 2.418, 23.129], [4.487, 0.713, 20.472], [2.894, 2.42, 23.116], [8.309, 2.379, 21.0], [8.317, 6.021, 21.013], [9.557, 7.666, 22.648], [0.424, 5.639, 20.638], [0.058, 4.622, 15.476], [1.588, 5.511, 18.923], [4.304, 7.667, 22.638], [3.716, 4.721, 14.372], [9.296, 9.177, 14.074], [7.019, 8.597, 18.308], [3.845, 9.147, 15.68], [6.786, 5.785, 17.286], [10.042, 0.829, 17.157], [3.733, 0.292, 16.971], [0.505, 0.564, 19.094], [0.649, 5.689, 17.082], [5.793, 0.058, 16.814], [3.187, 7.827, 16.688], [0.933, 10.485, 14.73], [3.228, 6.623, 18.295], [3.779, 8.962, 18.193], [7.287, 10.24, 17.826], [1.636, 1.82, 15.044], [8.501, 4.269, 15.615], [0.959, 7.922, 13.381], [8.994, 9.339, 20.846], [7.192, 8.531, 15.423], [6.788, 10.452, 14.823], [6.87, 4.275, 16.362], [5.514, 2.46, 20.802], [8.158, 0.585, 16.279], [6.068, 1.792, 14.555], [2.849, 6.254, 13.046]]}, "structure_after_r2SCAN": {"cell_angstrom": [10.5, 10.5, 30.0], "elements": "O O O O Si Si O Si Si Si Si O O Si O O O O Si O O O Si O O O Si Si O Si Si Si Si O O O O Si O O O Si O Si O O O O Si O O O O O O Si Si O Si O O O O O Si O O O O Si O O Hf O O O O O O O O O O O O O O Hf O Hf O Hf O O Hf O O O O O Hf Hf O Hf O O O O O Hf O Hf Hf Hf O Hf O Hf O Hf O O O O O O Hf Hf Hf O Hf O O O Hf Hf Hf O O O O Hf Hf O Sc O O O O Sc Sc O O O W O O O W W O O O O Sc W O O O O", "tags": "11100110101111110100100100100100010101110111101110000011010011101010010111211112112221122211221212112121222222211222121212121112221211212112111211111111111111111111111111", "positions_angstrom": [[1.391, 3.644, 11.144], [3.457, 1.301, 15.115], [2.058, 3.547, 15.108], [1.158, 9.436, 7.423], [10.282, 9.322, 8.23], [6.872, 5.975, 12.548], [4.638, 0.774, 12.796], [3.871, 9.848, 6.738], [0.455, 2.538, 11.892], [7.702, 5.45, 6.689], [3.839, 0.183, 9.632], [4.189, 6.814, 10.896], [1.1, 6.175, 11.122], [8.522, 7.611, 14.6], [4.074, 8.638, 12.746], [9.48, 2.989, 12.45], [6.388, 6.367, 6.49], [0.683, 9.891, 12.224], [8.786, 3.986, 9.082], [4.925, 8.612, 6.568], [10.233, 4.615, 9.411], [4.45, 1.598, 9.059], [5.206, 7.167, 7.251], [0.127, 1.423, 10.762], [5.641, 7.363, 8.816], [8.546, 9.056, 5.65], [4.151, 7.062, 12.48], [4.771, 2.083, 7.546], [7.656, 3.997, 5.955], [1.171, 4.878, 10.092], [1.164, 9.407, 5.812], [3.706, 4.853, 8.146], [9.131, 0.048, 6.053], [4.894, 4.908, 9.285], [3.899, 6.18, 7.21], [8.0, 3.54, 10.376], [9.299, 10.493, 7.682], [7.94, 3.214, 11.941], [6.552, 9.549, 12.804], [5.392, 6.269, 13.202], [9.624, 7.906, 7.769], [0.881, -0.009, 10.763], [0.525, 5.148, 13.577], [5.535, 2.091, 13.121], [4.913, 9.944, 10.592], [0.422, 7.996, 5.403], [2.432, 0.298, 10.436], [6.714, 6.202, 10.946], [5.415, 6.287, 9.979], [3.931, 3.467, 7.314], [6.352, 2.299, 7.414], [4.395, 0.877, 6.503], [0.125, 0.099, 5.346], [2.744, 9.601, 5.553], [4.588, 3.368, 13.024], [0.417, 9.218, 13.638], [9.46, 7.758, 6.133], [8.511, 0.252, 18.546], [7.792, 2.586, 6.76], [8.871, 6.288, 5.913], [7.34, 4.46, 12.778], [6.844, 2.049, 12.1], [7.963, 6.88, 13.272], [8.246, 1.367, 5.77], [5.106, 9.836, 12.211], [8.867, 2.793, 7.971], [1.283, 1.939, 13.158], [2.251, 5.004, 8.845], [7.91, 5.144, 8.295], [1.272, 6.298, 12.752], [3.472, 9.816, 8.325], [0.118, 9.466, 9.782], [1.772, 1.385, 19.084], [1.5, 7.734, 16.72], [1.558, 8.466, 24.505], [3.089, 1.376, 20.813], [3.738, 6.171, 15.662], [1.725, 1.029, 16.867], [5.885, 3.58, 19.436], [6.8, 4.968, 24.508], [3.543, 0.36, 18.599], [6.193, -0.268, 18.929], [1.872, 6.715, 22.689], [9.616, 8.471, 24.456], [9.612, 4.975, 24.463], [0.795, 6.858, 19.125], [2.984, 3.153, 18.84], [5.653, -0.282, 24.077], [4.403, 3.225, 22.495], [8.245, 4.971, 22.986], [5.866, 6.332, 19.905], [7.212, 5.118, 19.119], [4.402, -0.282, 22.49], [7.128, 3.22, 22.692], [10.208, 7.017, 17.344], [7.127, -0.281, 22.692], [0.498, 2.95, 18.685], [4.358, 4.978, 24.454], [9.406, 6.524, 15.455], [5.188, 3.97, 15.493], [5.657, 3.219, 24.08], [7.004, 1.719, 19.277], [7.127, 6.72, 22.695], [4.249, 3.139, 20.402], [1.876, -0.282, 22.688], [9.655, -0.281, 22.502], [9.614, 1.469, 24.457], [6.801, 8.47, 24.508], [1.873, 3.222, 22.683], [2.99, 8.467, 22.972], [4.36, 8.47, 24.445], [9.664, -0.164, 20.277], [4.027, 6.789, 19.982], [0.41, -0.283, 24.083], [9.654, 3.222, 22.503], [5.652, 6.719, 24.081], [0.428, 1.428, 20.694], [0.411, 3.218, 24.084], [10.486, 2.276, 15.637], [0.408, 6.716, 24.087], [9.33, 8.803, 17.217], [1.557, 4.964, 24.506], [3.482, 8.563, 20.816], [1.557, 1.471, 24.5], [6.531, 2.098, 17.261], [3.262, 4.984, 20.752], [9.791, 3.14, 20.367], [2.993, 4.969, 22.975], [8.243, 8.47, 22.984], [4.36, 1.47, 24.444], [9.821, 6.561, 20.433], [6.801, 1.469, 24.504], [8.858, 6.271, 18.669], [8.353, 3.266, 18.987], [8.245, 1.469, 22.983], [4.518, -0.231, 20.217], [2.992, 1.471, 22.97], [8.375, 1.427, 20.838], [8.417, 5.017, 20.876], [9.655, 6.716, 22.502], [0.488, 4.782, 20.51], [-0.143, 4.308, 15.287], [1.618, 4.716, 18.811], [4.402, 6.718, 22.492], [3.729, 4.558, 14.327], [9.365, 8.892, 13.989], [6.984, 7.922, 17.977], [3.624, 8.886, 15.775], [6.947, 4.797, 17.144], [10.202, 0.174, 16.862], [3.997, 0.088, 16.67], [0.544, -0.257, 18.808], [0.52, 5.065, 17.008], [5.957, -0.358, 16.351], [3.273, 7.443, 16.816], [0.895, 10.262, 14.804], [3.146, 5.958, 18.261], [4.18, 8.17, 18.269], [7.391, 9.471, 17.406], [1.702, 1.696, 15.02], [8.395, 3.755, 15.269], [1.059, 7.735, 13.449], [9.031, 8.46, 20.726], [7.375, 8.373, 15.444], [7.102, 10.32, 14.589], [6.762, 3.375, 16.032], [5.565, 1.464, 20.66], [8.427, 0.267, 15.984], [6.358, 1.868, 14.548], [2.91, 6.121, 13.02]]}, "run_times": ["melt and quench of 2 cells with the learned potential PET-MAD, 64 runs (170 atoms): 4,254 to 5,451 s each on 4 vCPUs (AMD EPYC).", "r²SCAN relaxation, 128 runs (170 atoms): 150 to 1,060 s each on 16 vCPUs (AMD EPYC, Intel Xeon).", "HSE06 single point, 4 runs (170 atoms): 448 to 1,343 s each on 16 vCPUs (AMD EPYC, Intel Xeon)."]}